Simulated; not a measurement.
{"formula": "Ni4TiGeO8", "space_group": "F-43m", "property": "infrared spectrum", "method": {"name": "r²SCAN+U (U = 2.4 eV on Ni and 1.4 eV on Ti), from the harmonic vibrations at Γ and the Born charges, with those charges from Berry phases, and with the electronic permittivity in HSE06", "program": "dft", "known_error": "In our tests of r²SCAN on 200 measured infrared and Raman lines of 41 crystals, half of the frequencies were within 1.6% and nine in ten within 7%, soft ones worst, but no intensity was compared with a measurement; none of those tests was on a magnet."}, "notes": ["By symmetry, the optical modes are 3A1 + 3E, seen in Raman spectra alone; 7T2, seen in both Raman and infrared spectra; and 3T1, seen in neither.", "Only a few kinds of bond are examined in naming a mode's motion, so it may also stretch others.", "The magnetic order has less symmetry than the atoms, and the modes are averaged over its domains, so any splitting that it causes is left out.", "The lines are at their harmonic, transverse frequencies. Stability away from Γ wasn't calculated. Intensities are areas, averaged over directions and for a mole of the formula as it's written. A relative one has the largest as 100, and is null where symmetry forbids the line. Only the main shares of the kinetic energy are given.", "The remaining notes are on the crystal's structure and ground state.", "In our tests on oxides of divalent Mn or Ni, the gap in r²SCAN with a U was mostly too narrow, by up to 1.8 eV.", "r²SCAN+U can choose the wrong magnetic order, or give one to a crystal that really has none."], "caution": "Some of these results are doubtful; see the notes after them.", "values": {"infrared_active_lines": 7, "strongest_line_cm-1": 633, "its_intensity_km_per_mol": 5629, "total_intensity_km_per_mol": 9795, "highest_polar_longitudinal_frequency_cm-1": 784, "lines": [{"frequency_cm-1": 163, "symmetry": "T1", "relative_intensity": null, "raman_active": false, "kinetic_energy": "Ni 90%"}, {"frequency_cm-1": 194, "symmetry": "T2", "relative_intensity": 0, "raman_active": true, "kinetic_energy": "Ni 62%, Ge 17%"}, {"frequency_cm-1": 211, "symmetry": "T2", "relative_intensity": 0, "raman_active": true, "kinetic_energy": "Ge 33%, Ti 33%, O 32%"}, {"frequency_cm-1": 230, "symmetry": "E", "relative_intensity": null, "raman_active": true, "kinetic_energy": "Ni 98%"}, {"frequency_cm-1": 314, "symmetry": "T1", "relative_intensity": null, "raman_active": false, "kinetic_energy": "O 99%"}, {"frequency_cm-1": 325, "symmetry": "T2", "relative_intensity": 19, "raman_active": true, "kinetic_energy": "Ni 63%, O 15%"}, {"frequency_cm-1": 327, "symmetry": "A1", "relative_intensity": null, "raman_active": true, "kinetic_energy": "Ni 99%"}, {"frequency_cm-1": 335, "symmetry": "E", "relative_intensity": null, "raman_active": true, "kinetic_energy": "O 99%"}, {"frequency_cm-1": 395, "symmetry": "T1", "relative_intensity": null, "raman_active": false, "kinetic_energy": "O 90%"}, {"frequency_cm-1": 398, "symmetry": "T2", "relative_intensity": 39, "raman_active": true, "kinetic_energy": "O 68%, Ni 24%"}, {"frequency_cm-1": 475, "symmetry": "E", "relative_intensity": null, "raman_active": true, "kinetic_energy": "O 98%"}, {"frequency_cm-1": 496, "symmetry": "T2", "relative_intensity": 2, "raman_active": true, "kinetic_energy": "O 91%"}, {"frequency_cm-1": 633, "symmetry": "T2", "relative_intensity": 100, "raman_active": true, "kinetic_energy": "O 79%", "motion": "stretches Ge–O"}, {"frequency_cm-1": 646, "symmetry": "T2", "relative_intensity": 13, "raman_active": true, "kinetic_energy": "O 74%, Ti 21%", "motion": "stretches Ti–O"}, {"frequency_cm-1": 714, "symmetry": "A1", "relative_intensity": null, "raman_active": true, "kinetic_energy": "O 99%", "motion": "stretches Ge–O"}, {"frequency_cm-1": 772, "symmetry": "A1", "relative_intensity": null, "raman_active": true, "kinetic_energy": "O 100%", "motion": "stretches Ti–O"}]}, "structure": {"cell": {"a": 8.298}, "sites": [["Ni", "16e", 0.6256, 0.6256, 0.6256], ["Ti", "4a", 0, 0, 0], ["Ge", "4c", 0.25, 0.25, 0.25], ["O", "16e", 0.3744, 0.3744, 0.3744], ["O", "16e", 0.8723, 0.8723, 0.8723]], "relaxed_in": "r²SCAN+U (U = 2.4 eV on Ni and 1.4 eV on Ti)", "starting_structure": "a calculated one from the Materials Project"}, "ground_state": {"method": "r²SCAN+U", "program": "dft", "energy_above_hull_meV_per_atom": 2, "magnetic_order": "antiferromagnetic"}, "notes_on_the_results": {"notes": ["Those differ slightly, which adds to the error of any difference between the runs, and can by itself fail a check.", "The field's k-mesh was a little too coarse. So HSE06's response is corrected by half of the change that PBEsol+U shows from that mesh to a converged one, since HSE06's electronic permittivity changed by about that share in our tests. Uncorrected, the mean electronic permittivity is 4.35. In our tests HSE06's electronic permittivity was 5% below the measured one in MnO, and 7 to 25% below PBEsol+U's in four oxides.", "The Born charges, as means over directions and each element's atoms, are 2.18 for Ni, 4.24 for Ti, 3.59 for Ge and −2.07 for O. A line's dipole needn't follow from the mean Born charges, since their principal values run from −3.58 to −1.45 for O. A flat surface's strongest phonon polariton, at which the permittivity is −1, lies at 756 cm⁻¹."]}, "run_times": {"this_property": ["r²SCAN+U finite-difference Γ-point phonons with their ground state (28 atoms, 36 k-points, spin-polarised): 28 min on 4 vCPUs (Intel Xeon 6975P-C).", "r²SCAN+U single point with Berry-phase polarisation, 15 runs (28 atoms, 48 k-points, spin-polarised): 36 s to 2.1 min each on 4 vCPUs, summing to 18 min.", "r²SCAN+U single point with Berry-phase polarisation, 2 runs (28 atoms, 48 k-points, spin-polarised): 22 to 75 s each on 16 vCPUs.", "HSE06 single point (28 atoms, 8 k-points, spin-polarised): 41 s on 16 vCPUs (AMD EPYC).", "HSE06 DFPT permittivity and Born charges with their ground state (28 atoms, 8 k-points, spin-polarised): 20 min on 16 vCPUs (AMD EPYC).", "PBEsol+U single point (28 atoms, 36 k-points, spin-polarised): 13 s on 4 vCPUs (AMD EPYC 9R45).", "PBEsol+U single point (28 atoms, 150 k-points, spin-polarised): 55 s on 4 vCPUs (Intel Xeon 6975P-C).", "PBEsol+U single point with band energies, 2 runs (28 atoms, 150 k-points, spin-polarised): 83 s (bands at 65 k-points) and 1.9 min (bands at 32 k-points) on 4 vCPUs.", "PBEsol+U DFPT permittivity and Born charges with their ground state (28 atoms, 8 k-points, spin-polarised): 8.3 min on 4 vCPUs (Intel Xeon 6975P-C).", "PBEsol+U DFPT permittivity and Born charges with their ground state (28 atoms, 64 k-points, further k-points of its own for the field's response, spin-polarised): 2.1 min on 4 vCPUs (AMD EPYC 9R45).", "Together these used 9.9 vCPU-hours."]}}